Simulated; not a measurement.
{"formula": "YZnSi", "space_group": "P6_3/mmc", "property": "Bader charges", "method": {"name": "r²SCAN, with Bader's analysis of the density", "program": "our DFT code", "known_error": "In our tests on over 100 crystals, our DFT code's and VASP's mean charges of an element differed by 0.01 e in the median, and by about 0.3 e at most, in perchlorates, where our DFT code's match a calculation with all the electrons."}, "notes": ["A Bader charge is not an oxidation state: in a salt it's usually smaller, and in an alloy it also counts how the atoms share the space.", "Our own script averages the atoms' charges, and gives any maximum of the density on a bond between two like atoms of a non-metal or metalloid to those atoms.", "Electrons between the atoms, as in an electride, count as an atom's unless the density has a maximum there."], "caution": "The crystal's structure or ground state is in some doubt; see the notes after the results.", "values": {"mean_charges_e": {"Y": 1.68, "Zn": -0.58, "Si": -1.1}, "mean_basin_volumes_Å3": {"Y": 16.1, "Zn": 18.6, "Si": 23.9}}, "structure": {"cell": {"a": 4.08, "c": 8.131}, "sites": [["Y", "2a", 0, 0, 0], ["Zn", "2c", "1/3", "2/3", 0.25], ["Si", "2d", "1/3", "2/3", 0.75]], "relaxed_in": "r²SCAN", "starting_structure": "a calculated one from the Alexandria database"}, "ground_state": {"method": "r²SCAN", "program": "our DFT code", "energy_above_hull_meV_per_atom": 8, "magnetic_order": "none"}, "notes_on_the_results": {"notes": ["The remaining notes are on the crystal's structure and ground state.", "The crystal lies 8 meV per atom above another structure of this formula, one built by analogy with a form of YZnGe, in space group P6_3/mmc too but with its atoms arranged differently."]}, "run_times": {"this_property": ["Our DFT code, r²SCAN single point with Bader charges (6 atoms, 864 k-points): 9 s on 4 vCPUs (Intel Xeon)."]}}